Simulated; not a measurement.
{"formula": "Mg2Zn3SeS4", "space_group": "I-4m2", "property": "point defect", "of": {"defect": "S on Se's site"}, "method": {"name": "r²SCAN supercell at one k-point, searched from several starting structures in PBEsol, corrected for its size, and set against HSE06's band edges", "program": "VASP 6.6.1, with our DFT code for the band edges and the permittivity, and pydefect 0.10.1 for the correction"}, "notes": ["Charges from +2 to −2 were calculated, in a supercell of 90 atoms whose images lie 11.7 Å apart. There, at one mean-value k-point, away from Γ, VASP relaxed 16 defect structures with PBEsol, and then, with r²SCAN, the best at each charge that the defect held. A relaxation stops, often at its first step in the second functional, once it is predicted to gain under 4 meV more in the first or 8 meV in the second, and that gain is counted. One that runs out of steps may have up to 50 meV left. The size correction (after Kumagai and Oba) uses a static permittivity of 7.5 to 7.9 by axis.", "An electron that might trap itself beside it wasn't sought. Only the nearest neighbours are listed, so longer bonds may be left out. HSE06 often makes so wide a gap too narrow, by a few tenths of an eV or, in the widest, by over 2 eV, so levels may lie further from one edge or both than is given, and one just inside the true gap may be missed. The edges' error also passes into the formation energies of charged states, and of those with a shallow or localised carrier.", "The remaining notes are on the crystal's structure and ground state.", "The gap in r²SCAN is typically 20 to 30% too narrow, by our tests."], "caution": "Some of these results are doubtful; see the notes after them.", "structure": {"cell": {"a": 3.917, "c": 27.898}, "sites": [["Mg", "4e", 0, 0, 0.1925], ["Zn", "2a", 0, 0, 0], ["Zn", "4e", 0, 0, 0.4066], ["Se", "2c", 0, 0.5, 0.25], ["S", "4f", 0, 0.5, 0.0467], ["S", "4f", 0, 0.5, 0.6403]], "relaxed_in": "r²SCAN", "starting_structure": "a calculated one, made by putting other elements into a structure from the Materials Project or the Crystallography Open Database and relaxing it with the learned potential PET-OMat"}, "values": {"host_band_gap_eV": 3.53, "stable_charges": [0], "transition_levels": [], "formation_energy_with_fermi_level_at_valence_band_top_eV": {"0": -0.19}, "formation_energy_with_fermi_level_in_mid_gap_eV": -0.19, "growth_for_these_energies": {"favours_the_defect": "most", "chemical_potentials_from_elements_at_0_K_eV": {"S": -0.26, "Se": 0.0}, "in_equilibrium_with": ["the phases into which the crystal would decompose, in its place", "solid ZnS from the Materials Project", "solid ZnSe from the Materials Project"]}}, "ground_state": {"method": "r²SCAN", "program": "our DFT code", "energy_above_hull_meV_per_atom": 41, "magnetic_order": "none"}, "notes_on_the_results": {"notes": ["Its formation energy is below zero at every Fermi level, so either the crystal takes up this defect in bulk, or a competing phase that would limit it isn't listed.", "Aligned by the mean electrostatic potential, HSE06's valence-band top lies 0.45 eV below r²SCAN's, and its conduction-band bottom 0.12 eV above r²SCAN's, whose gap is 2.96 eV with the supercell's settings. Unless it is said below, a deep level stays put while those edges move, so its depth changes by that edge's shift.", "The defect is neutral at every Fermi level, with no level in the gap.", "At a charge of 0, it has 4 Mg at 2.44 Å, where Se had 4 Mg at 2.53 Å.", "These energies put the crystal 41 meV per atom above its competing phases of other formulas, so it is taken as level with them, which narrows the chemical potentials' range or fixes them.", "With the Fermi level at the valence-band top, the formation energy is 0.85 eV at a charge of +2. By these runs that charge is never stable, and in a larger cell the defect may not keep it."], "on_the_method": {"known_error": "This sort of defect wasn't checked systematically, but donors' levels deeper than 0.1 eV were 0.4 eV from measured ones on average, and anion vacancies' 0.6 eV; formation energies were 0.5 eV off for Schottky and Frenkel pairs, nearly all in halides, and a like calculation of neutral oxygen vacancies was 0.8 eV off."}}, "run_times": {"this_property": ["Our DFT code, r²SCAN single point (10 atoms, 49 k-points): 7 s on 4 vCPUs (AMD EPYC).", "Our DFT code, HSE06 single point with band energies (10 atoms, 49 k-points, bands at 2 k-points): 62 s on 16 vCPUs (AMD EPYC).", "Our DFT code, r²SCAN single point with band energies (10 atoms, 144 k-points, bands at 4 k-points): 10 s on 4 vCPUs (AMD EPYC).", "Our DFT code, r²SCAN DFPT Γ-point phonons, permittivity and Born charges with their ground state (10 atoms, 81 k-points, further k-points of its own for the field's response): 51 s on 4 vCPUs (AMD EPYC 9R45).", "pydefect, finite-size charge corrections, 18 runs: 2 to 5 s each on 4 vCPUs (AMD EPYC), summing to 52 s.", "Its runs, timed or not, include those on the perfect crystal, and any on an element, but not those behind its hull of competing phases."]}}